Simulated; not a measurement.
{"formula": "MgTi2Rh3", "space_group": "P4/mmm", "property": "optical response and colour of a metal", "method": {"name": "r²SCAN", "program": "dft", "known_error": "In our tests on 21 metals, its reflectance near 633 nm missed the measured one by 4 percentage points in the median, but by 19 to 28 in copper, TiN and AuAl₂, and in an earlier test by 38 in VN."}, "notes": ["The spectrum is that of independent particles, without local fields or spin–orbit coupling. The free electrons' damping isn't calculated, but taken as 0.1 eV. The transitions between bands are smeared by 0.1 eV, and their lifetimes, which would smooth peaks and dips, are left out.", "A reflectance is a flat surface's at normal incidence, and the colour is that of its mirror reflection in daylight. They and ε are means over polarisations. The film is free-standing and has that mean ε, and the sunlight is AM1.5G. The sphere is far smaller than the wavelength, and a value for a range is a mean over photon energy. The dip is the lowest clear local minimum from 390 to 750 nm, and its place is only rough.", "The lowest plasmon is taken as the first energy at which ε₁ rises through zero with an ε₂ under 2, or under 5 if that zero is sharp. The strongest peak of energy loss can lie far higher. Over 8 eV ε₁ often grazes zero, so the plasmon can be many eV wide, and another zero could have counted. Its energy hasn't been tested against measurement."], "values": {"unscreened_plasma_energy_of_free_electrons_eV": 3.48, "least_unscreened_plasma_energy_over_polarisations_eV": 1.94, "polarisation_of_plasmon_and_onset": "across c", "lowest_plasmon_eV": 10.75, "interband_onset_eV": null, "reflectance_percent": {"450 nm": 48, "550 nm": 46, "633 nm": 47, "650 nm": 48}, "permittivity_at_633_nm": {"ε1": 5.1, "ε2": 17}, "dip_in_reflectance": {"wavelength_nm": 520, "reflectance_percent": 45}, "interband_ε2": {"0.5 eV": 73, "0.75 eV": 43, "1 eV": 31, "1.25 eV": 28, "1.5 eV": 24, "2 eV": 17, "3 eV": 21, "5 eV": 11}, "colour_CIELAB": {"L*": 74, "a*": 2, "b*": -2, "C*": 3}, "sunlight_absorbed_by_an_opaque_piece_percent": 46, "daylight_through_a_10_nm_film_percent": 26, "width_of_hyperbolic_range_eV": 0.0, "absorption_of_a_small_sphere_in_water_um2_per_um3": {"400 to 700 nm": 10, "700 to 1350 nm": 5.5}, "mean_interband_ε2_from_800_to_2500_nm": 37}, "structure": {"cell": {"a": 3.108, "c": 9.207}, "sites": [["Mg", "1a", 0, 0, 0], ["Ti", "2g", 0, 0, 0.3307], ["Rh", "1d", 0.5, 0.5, 0.5], ["Rh", "2h", 0.5, 0.5, 0.1811]], "relaxed_in": "r²SCAN", "starting_structure": "a calculated one from the Open Quantum Materials Database"}, "ground_state": {"method": "r²SCAN", "program": "dft", "energy_above_hull_meV_per_atom": 6, "magnetic_order": "none"}, "notes_on_the_results": {"notes": ["The free electrons' plasma energy is 3.48 eV (4.0 across c and 1.9 along c). The plasmon is given for light polarised across c, where the crystal conducts best. That polarisation's ε₁ first rises through zero at 1.15 eV, but with an ε₂ of 23 that is too damped to count as a plasmon. The lowest zero that is sharp, or has little loss, is the plasmon at 10.75 eV.", "Up to 8 eV, the mean ε₂ of the transitions between bands has a local peak of 24 at 3.5 eV. For light polarised across c, the ε₂ of the transitions between bands is already over 1 at 0.3 eV, the lowest energy that is looked at, so no onset is given. A clear window, in which it stays under 1 just above the plasmon, is looked for only where the plasmon lies under 5 eV.", "At 633 nm, depending on the polarisation, it reflects 46% across c and 50% along c, a contrast of 4 points.", "The absorption of a small sphere of it in water has no strong, clear peak between 0.5 and 5 eV, but rises to 42 μm² per μm³ by 5 eV. The sphere's plasmon needs ε₁ near −3.5 and a small ε₂.", "From 0.3 eV, the lowest energy that is looked at, to 1.15 eV, ε₁ is negative for one polarisation and positive for another, and that is the widest of several such stretches. But to count as hyperbolic it has to be larger in size than ε₂ in both, and no such range is 0.05 eV wide. Within that stretch it comes nearest at 0.30 eV, where ε is −87 + 120i across c and 53 + 98i along c."]}, "run_times": {"this_property": ["r²SCAN single point with independent-particle optics (6 atoms, 726 k-points, 363-point k-mesh for the optics, 98 bands, k·p interpolation between the k-points): 46 s on 4 vCPUs (AMD EPYC)."]}}